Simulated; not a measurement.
{"formula": "Ti2IrTe6", "space_group": "C2/m", "property": "optical response and colour of a metal", "method": {"name": "r²SCAN+rVV10", "program": "dft", "known_error": "In our tests on 21 metals, its reflectance near 633 nm missed the measured one by 4 percentage points in the median, but by 19 to 28 in copper, TiN and AuAl₂, and in an earlier test by 38 in VN."}, "notes": ["The spectrum is that of independent particles, without local fields or spin–orbit coupling. The free electrons' damping isn't calculated, but taken as 0.1 eV. The transitions between bands are smeared by 0.1 eV, and their lifetimes, which would smooth peaks and dips, are left out.", "A reflectance is a flat surface's at normal incidence, and the colour is that of its mirror reflection in daylight. They and ε are means over polarisations. The film is free-standing and has that mean ε, and the sunlight is AM1.5G. The sphere is far smaller than the wavelength, and a value for a range is a mean over photon energy. The dip is the lowest clear local minimum from 390 to 750 nm, and its place is only rough.", "The lowest plasmon is taken as the first energy at which ε₁ rises through zero with an ε₂ under 2, or under 5 if that zero is sharp. The strongest peak of energy loss can lie far higher. Over 8 eV ε₁ often grazes zero, so the plasmon can be many eV wide, and another zero could have counted. Its energy hasn't been tested against measurement."], "caution": "Some of these results are doubtful; see the notes after them.", "structure": {"cell": {"a": 17.195, "b": 3.797, "c": 8.069, "beta": 112.13}, "sites": [["Ti", "4i", 0.3446, 0, 0.6905], ["Ir", "2a", 0, 0, 0], ["Te", "4i", 0.1685, 0, 0.0784], ["Te", "4i", 0.1652, 0, 0.5678], ["Te", "4i", 0.4913, 0, 0.229]], "relaxed_in": "r²SCAN+rVV10", "starting_structure": "a calculated one from the Alexandria database"}, "values": {"unscreened_plasma_energy_of_free_electrons_eV": 2.14, "least_unscreened_plasma_energy_over_polarisations_eV": 0.57, "polarisation_of_plasmon_and_onset": "in the direction in which the crystal conducts best", "lowest_plasmon_eV": 17.99, "interband_onset_eV": null, "reflectance_percent": {"450 nm": 40, "550 nm": 38, "633 nm": 43, "650 nm": 43}, "permittivity_at_633_nm": {"ε1": 6.5, "ε2": 14}, "dip_in_reflectance": {"wavelength_nm": 540, "reflectance_percent": 38}, "interband_ε2": {"0.5 eV": 6.1, "0.75 eV": 8.8, "1 eV": 16, "1.25 eV": 14, "1.5 eV": 12, "2 eV": 13, "3 eV": 13, "5 eV": 6.2}, "colour_CIELAB": {"L*": 69, "a*": 3, "b*": 0, "C*": 3}, "sunlight_absorbed_by_an_opaque_piece_percent": 57, "daylight_through_a_10_nm_film_percent": 37, "width_of_hyperbolic_range_eV": 0.3, "absorption_of_a_small_sphere_in_water_um2_per_um3": {"400 to 700 nm": 11, "700 to 1350 nm": 4.1}, "mean_interband_ε2_from_800_to_2500_nm": 12}, "ground_state": {"method": "r²SCAN+rVV10", "program": "dft", "energy_above_hull_meV_per_atom": 45, "magnetic_order": "none"}, "notes_on_the_results": {"notes": ["The free electrons' plasma energy is 2.14 eV (3.5 along b, 1.0 at 55° from c and 0.6 at 33° from a). The plasmon is given for light polarised in the direction in which the crystal conducts best. That polarisation's ε₁ first rises through zero at 0.70 eV, but with an ε₂ of 9.9 that is too damped to count as a plasmon. The lowest zero that is sharp, or has little loss, is the plasmon at 17.99 eV.", "Up to 8 eV, the mean ε₂ of the transitions between bands has local peaks of 15 at 1.0 eV, 16 at 1.8 eV and 14 at 3.2 eV. For light polarised in the direction in which the crystal conducts best, the ε₂ of the transitions between bands is already over 1 at 0.3 eV, the lowest energy that is looked at, so no onset is given. A clear window, in which it stays under 1 just above the plasmon, is looked for only where the plasmon lies under 5 eV.", "At 633 nm, by axis, ε is 2.8 + 22i at 55° from a, 5.1 + 12i along b and 12 + 7.9i at 33° from c. Depending on the polarisation, the reflectance runs from 36 to 53%, a contrast of 18 points by the unrounded values.", "The absorption of a small sphere of it in water has no strong, clear peak between 0.5 and 5 eV, but rises to 72 μm² per μm³ by 5 eV. The sphere's plasmon needs ε₁ near −3.5 and a small ε₂.", "From 0.3 eV, the lowest energy that is looked at, to 0.60 eV the crystal is hyperbolic: ε₁ is negative for one polarisation and positive for another, and in both larger in size than ε₂. The loss matters least at 0.38 eV, where ε is −66 + 27i along b and 25 + 6.5i at 56° from a. Its upper end is set by the negative ε₁, and just beyond it ε is −10 + 11i along b.", "Local fields would change ε most for light polarised perpendicular to its layers. Its free electrons move almost only along one direction. Such a metal often opens a gap by a Peierls distortion, which needs a larger cell or less symmetry than the relaxation allows."]}, "run_times": {"this_property": ["r²SCAN+rVV10 single point with independent-particle optics (9 atoms, 288 k-points, 151 bands, k·p interpolation between the k-points): 53 s on 16 vCPUs (AMD EPYC)."]}}